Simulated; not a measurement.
{"formula": "Ni2RhSb6", "space_group": "P-31m", "property": "Mössbauer parameters", "of": {"nucleus": "121Sb"}, "method": {"name": "r²SCAN", "program": "dft", "known_error": "In our tests its isomer shifts missed 16 measured ones by 0.5 mm/s on average, and its quadrupole couplings missed 83 measured ones of various elements, three of them Sb's, by 10% in the median."}, "notes": ["The parameters are for atoms at rest. Velocities are for the γ ray of 37.13 keV. The coupling is eQVzz, for the ground level's tabulated quadrupole moment Q of −543 mb (Stone, IAEA, INDC(NDS)-0833, 2021).", "The isomer shift is against InSb, from the density at the nucleus by a straight line that is fitted to the measured shifts of 16 sites. In our tests that line put InSb itself at +0.47 mm/s, and not at zero. How well it ranks similar crystals hasn't been tested.", "Spin–orbit coupling is left out, which can move the gradients at and beside Sb. In our tests it moved some heavy elements' by next to nothing, and Bi's in Bi₂Se₃ by over half."], "structure": {"cell": {"a": 6.671, "c": 5.028}, "sites": [["Ni", "2c", "1/3", "2/3", 0], ["Rh", "1b", 0, 0, 0.5], ["Sb", "6k", 0.3541, 0, 0.2622]], "relaxed_in": "r²SCAN", "starting_structure": "a calculated one from the Alexandria database"}, "values": {"sites": {"Sb": {"isomer_shift_mm_per_s": -0.7, "quadrupole_coupling_mm_per_s": -7.93, "Vzz_1e21_V_per_m2": 18.1, "asymmetry": 0.17, "Vzz_axis": "at 72° to its shortest bond (to Ni)"}}}, "ground_state": {"method": "r²SCAN", "program": "dft", "energy_above_hull_meV_per_atom": 54, "magnetic_order": "none"}, "notes_on_the_results": {"notes": ["By Löwdin's projections, Sb's valence shell holds 1.73 s and 3.30 p electrons, of which the p orbital along the axis of Vzz holds 1.00 electrons, and the two across it 1.15 each on average. These counts move charge from anions to cations, so they compare only between sites with like neighbours, and to about 0.03 electron. In our tests an imbalance of under 0.2 electron followed the gradient poorly. In a few test crystals an s electron was worth about −19 mm/s of shift, and a p electron +1."]}, "run_times": {"this_property": ["r²SCAN single point with electric field gradients, 2 runs (9 atoms): 14 s (1,300 k-points) and 25 s (2,304 k-points) on 16 vCPUs (AMD EPYC).", "r²SCAN single point (9 atoms, 640 k-points): 37 s on 4 vCPUs (AMD EPYC).", "Together these used 13 vCPU-minutes."]}}